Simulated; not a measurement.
{"formula": "Ce2AgBr8", "space_group": "C2/m", "property": "electric field gradients and quadrupole couplings", "method": {"name": "r²SCAN+rVV10", "program": "dft", "known_error": "In our tests on 74 crystals, none a known magnet or with a U, 83 quadrupole couplings lay typically 10% from the measured ones, but small ones can be far off, and in four salts with nearly degenerate d orbitals Fe's Mössbauer splittings were mostly 1.6 to 3 times too large."}, "notes": ["The gradients are for atoms at rest. Vzz is the tensor's principal value of largest size. A coupling is the size of eQVzz/h, for the isotope's tabulated quadrupole moment Q (Stone, IAEA, INDC(NDS)-0833, 2021). A site's number counts its element's sites in the structure's order.", "Spin–orbit coupling is left out, which can move the gradients at and beside Ce. In our tests it moved some heavy elements' by next to nothing, and Bi's in Bi₂Se₃ by over half.", "The gradients are those of the magnetic state, whose order, uneven filling of the orbitals or slight distortion can give a site a gradient or an asymmetry that the structure's symmetry forbids. Where it makes a site's atoms differ, the largest is given. An NQR line leaves out the hyperfine field of that order, which would split it.", "The remaining notes are on the crystal's structure and ground state.", "r²SCAN leaves the 4f electron of trivalent Ce at the Fermi level, which can make an insulator a metal. A partly filled 4f shell has several states in r²SCAN, and a calculation can end in one that is up to 0.1 eV per atom above the lowest.", "Without a U, r²SCAN+rVV10 can turn an insulating oxide or halide with moments into a metal.", "r²SCAN+rVV10 can give a metal moments that are too large, or that the real one lacks, and can choose the wrong order."], "caution": "Some of these results are doubtful; see the notes after them.", "structure": {"cell": {"a": 19.344, "b": 4.111, "c": 8.221, "beta": 87.75}, "sites": [["Ag", "2a", 0, 0, 0], ["Ce", "4i", 0.3342, 0, 0.6971], ["Br", "4i", 0.0946, 0, 0.4908], ["Br", "4i", 0.159, 0, 0.0376], ["Br", "4i", 0.2798, 0, 0.3334], ["Br", "4i", 0.4885, 0, 0.7901]], "relaxed_in": "r²SCAN+rVV10", "starting_structure": "a calculated one from the Alexandria database"}, "values": {"sites": {"Ag": {"Vzz_1e21_V_per_m2": 2.97, "asymmetry": 0.98}, "Ce": {"Vzz_1e21_V_per_m2": null}, "Br1": {"Vzz_1e21_V_per_m2": -12.3, "asymmetry": 0.18, "Vzz_axis": "at 88° to its shortest bond (to Ce)", "isotope": "79Br", "quadrupole_coupling_size_MHz": 92.1, "highest_NQR_line_MHz": 46.3}, "Br2": {"Vzz_1e21_V_per_m2": -8.44, "asymmetry": 0.04, "Vzz_axis": "along a (towards a neighbouring Ag)", "isotope": "79Br", "quadrupole_coupling_size_MHz": 63.0, "highest_NQR_line_MHz": 31.5}, "Br3": {"Vzz_1e21_V_per_m2": -7.13, "asymmetry": 0.51, "Vzz_axis": "at 73° to its shortest bond (to Ce)", "isotope": "79Br", "quadrupole_coupling_size_MHz": 53.2, "highest_NQR_line_MHz": 27.7}, "Br4": {"Vzz_1e21_V_per_m2": -15.5, "asymmetry": 0.77, "Vzz_axis": "at 64° to its shortest bond (to Ag)", "isotope": "79Br", "quadrupole_coupling_size_MHz": 116, "highest_NQR_line_MHz": 63.5}}}, "ground_state": {"method": "r²SCAN+rVV10", "program": "dft", "energy_above_hull_meV_per_atom": 17, "magnetic_order": "ferromagnetic", "kind_of_order_is_decided_in_this_method": false}, "notes_on_the_results": {"notes": ["In 10²¹ V/m², Vzz comes out as −19.0 (asymmetry 0.11) at Ce. That isn't given as a value, since the f shell may be partly filled, and this calculation can't be relied on for which of its orbitals are filled.", "By Löwdin's projections, Br1's p orbital along the axis of Vzz holds 1.84 electrons, and the two across it 1.72 each on average; Br2's p orbital along the axis of Vzz holds 1.87 electrons, and the two across it 1.76 each on average; Br4's p orbital along the axis of Vzz holds 1.87 electrons, and the two across it 1.76 each on average. These counts move charge from anions to cations, so they compare only between sites with like neighbours, and to about 0.03 electron. In our tests an imbalance of under 0.2 electron followed the gradient poorly.", "At Ag, a coarser mesh of k-points may change the gradient by up to a quarter, or by 0.04 × 10²¹ V/m² where it is small.", "Where the asymmetry is near 1, Vzz's sign and axis say little.", "The remaining notes are on the crystal's structure and ground state.", "The magnetic order is undecided, since the lowest states are too close to rank with confidence.", "The ground state's Fermi level lies about 0.2 eV below a gap of about 0.6 eV, with 1 hole between them for every 11 atoms."]}, "run_times": {"this_property": ["r²SCAN+rVV10 single point with electric field gradients, 4 runs (11 atoms, spin-polarised): from 2.2 min to 7.0 min (both of those: 640 k-points) on 16 vCPUs, summing to 15 min.", "r²SCAN+rVV10 single point (11 atoms, 288 k-points, spin-polarised): 8.1 min on 16 vCPUs (Intel Xeon).", "Together these used 6.1 vCPU-hours."]}}